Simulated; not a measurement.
{"formula": "K3BP2", "space_group": "C2/c", "property": "Seebeck coefficient against doping and temperature", "of": {"carriers": "holes"}, "method": {"name": "Boltzmann equation at a constant relaxation time, on r²SCAN's bands with spin–orbit coupling and without rVV10", "program": "The DFT code and BoltzTraP2 26.3.1", "known_error": "In our only tests with gaps over 1 eV in r²SCAN, on three oxides and TiCoSb, whose gaps reach 2.2 eV, it fell short of all 14 measured coefficients, typically by a third. Our checks add no k-points between the lines that a note describes, so a value can occasionally be off by several times what they show, above all where many bands cross near an edge, as in a supercell."}, "notes": ["Each mass is that of one parabolic band with as many holes and the same conductivity or Seebeck coefficient.", "The values without an axis are for grains of all orientations side by side. In so low a symmetry the axes are the conductivity's principal ones, which are found anew at each doping and temperature.", "While one sign of carrier conducts, the coefficient depends on how the relaxation time changes with energy, and not on its length. The second set of values has scattering in proportion to the density of states, which in doped crystals missed measurements by more, nearly always falling short, and sometimes had the wrong sign.", "The highest power factor is sought among the dopings of 10¹⁷ to 10²¹ per cm³ that give the coefficient the carriers' own sign, and leave the Fermi level within 0.5 eV of the gap.", "Doping only moves the Fermi level in the static crystal's bands, which is crude at 10²¹ per cm³. Phonon drag and polarons are left out, and whether the crystal can be so doped or so heated isn't calculated.", "The remaining notes are on the crystal's structure and ground state.", "The gap in r²SCAN+rVV10 is typically 20 to 30% too narrow, by our tests."], "structure": {"cell": {"a": 9.245, "b": 8.787, "c": 8.996, "beta": 111.52}, "sites": [["K", "4e", 0, 0.152, 0.25], ["K", "8f", 0.2049, 0.4492, 0.9829], ["B", "4e", 0, 0.7826, 0.25], ["P", "8f", 0.1279, 0.2217, 0.6443]], "relaxed_in": "r²SCAN+rVV10", "starting_structure": "a measured one from the Crystallography Open Database"}, "values": {"net_doping_per_cm3": [1e+18, 1e+19, 1e+20, 1e+21], "seebeck_coefficient_microvolt_per_K": {"300 K": [583, 388, 213, 90], "600 K": [710, 512, 318, 143], "900 K": [762, 564, 367, 177]}, "seebeck_coefficient_with_scattering_by_density_of_states_microvolt_per_K": {"300 K": [489, 292, 116, 33], "600 K": [610, 412, 222, 76], "900 K": [682, 484, 289, 117]}, "seebeck_coefficient_by_axis_microvolt_per_K": {"best conducting": {"300 K": [567, 371, 196, 92], "600 K": [701, 503, 311, 145], "900 K": [760, 561, 365, 177]}, "second": {"300 K": [581, 385, 210, 91], "600 K": [727, 528, 331, 142], "900 K": [767, 568, 370, 177]}, "third": {"300 K": [623, 428, 248, 88], "600 K": [707, 509, 316, 142], "900 K": [761, 563, 366, 177]}}, "conductivity_over_relaxation_time_1e18_per_ohm_m_s": {"300 K": [0.017, 0.17, 1.6, 13], "600 K": [0.013, 0.13, 1.3, 11], "900 K": [0.01, 0.1, 1.0, 9.1]}, "conductivity_over_relaxation_time_by_axis_1e18_per_ohm_m_s": {"best conducting": {"300 K": [0.025, 0.25, 2.2, 16], "600 K": [0.017, 0.17, 1.7, 14], "900 K": [0.013, 0.13, 1.3, 12]}, "second": {"300 K": [0.015, 0.14, 1.3, 12], "600 K": [0.011, 0.11, 1.1, 9.9], "900 K": [0.0093, 0.093, 0.92, 8.2]}, "third": {"300 K": [0.011, 0.11, 1.2, 11], "600 K": [0.011, 0.11, 1.1, 9.0], "900 K": [0.0086, 0.086, 0.85, 7.5]}}, "undoped_seebeck_coefficient_microvolt_per_K": {"900 K": -665}, "undoped_seebeck_coefficient_with_scattering_by_density_of_states_microvolt_per_K": {"900 K": -950}, "undoped_seebeck_coefficient_by_axis_microvolt_per_K": {"best conducting": {"900 K": -878}, "second": {"900 K": -531}, "third": {"900 K": -30}}, "undoped_conductivity_over_relaxation_time_1e18_per_ohm_m_s": {"900 K": 3.6e-05}, "undoped_conductivity_over_relaxation_time_by_axis_1e18_per_ohm_m_s": {"best conducting": {"900 K": 6.4e-05}, "second": {"900 K": 3e-05}, "third": {"900 K": 1.5e-05}}, "undoped_carriers_of_each_sign_per_cm3": {"900 K": 820000000000000.0}, "fermi_level_below_the_valence_band_top_eV": {"300 K": [-0.1, -0.04, 0.03, 0.14], "600 K": [-0.29, -0.17, -0.04, 0.11], "900 K": [-0.5, -0.32, -0.14, 0.07]}, "conductivity_mass_in_electron_masses": {"300 K": [1.7, 1.7, 1.8, 2.2], "600 K": [2.2, 2.2, 2.2, 2.6], "900 K": [2.7, 2.7, 2.7, 3.1]}, "seebeck_mass_in_electron_masses": {"300 K": [2.0, 2.0, 2.3, 3.2], "600 K": [2.7, 2.7, 2.7, 2.9], "900 K": [2.7, 2.7, 2.7, 2.6]}, "highest_power_factor_over_relaxation_time_1e10_W_per_m_K2_s": {"300 K": 11, "600 K": 23, "900 K": 29}, "doping_at_that_power_factor_per_cm3": {"300 K": 7e+20, "600 K": 8e+20, "900 K": 1e+21}, "seebeck_coefficient_at_that_power_factor_microvolt_per_K": {"300 K": 111, "600 K": 162, "900 K": 180}, "gap_of_these_bands_eV": 2.03}, "ground_state": {"method": "r²SCAN+rVV10", "program": "dft", "energy_above_hull_meV_per_atom": 0, "magnetic_order": "none"}, "notes_on_the_results": {"notes": ["The bands have a gap of 2.03 eV, against a gap of 2.03 eV without spin–orbit coupling.", "Within 0.3 eV of their top, the valence bands have maxima at the zone-boundary point k = (0, 1, 0) (one valley) and at the zone-boundary point k = (0, 1, 0) (one valley, 0.06 eV lower). Here k is in the reciprocal axes of the conventional cell. Valleys with a barrier of under 15 meV between them count as one. Where two bands cross, the interpolation can make the crossing look like a valley.", "The sums count the calculated bands' states within 1.2 eV of the band edges, with BoltzTraP2's limit on the Fermi function's argument (fd._FD_XMAX) set to 60. For the second set, our script finds the mean squared velocity at each energy in bins of 0.005 meV, on up to eight randomly shifted k-meshes.", "BoltzTraP2 interpolated the bands from 807 k-points that symmetry leaves distinct, and misses further points near the edges by about 1 meV. The crystal's lattice planes lie up to 8.4 Å apart, so each k-point near a band edge was put on a line of 12 across the zone, at right angles to those planes. As a check, the sums were repeated with lines of half as many, and with a Fourier series that is smoother from one line to the next, each time with other random shifts. That changes the given tables of Seebeck coefficients and conductivities by 3% or less, with a coefficient's size taken as at least 86 μV/K and at most 500.", "The undoped values hang on the gap, and the coefficient above all on the assumption that electrons and holes have the same relaxation time. At 900 K they hold only for a perfect crystal, since a real one's defects can outnumber so few carriers. At 300 and 600 K so few carriers cross the gap that they aren't given."]}, "run_times": {"this_property": ["r²SCAN single point (12 atoms, 32 k-points): 10 s on 4 vCPUs (AMD EPYC).", "r²SCAN single point (12 atoms, 147 k-points): 8 s on 16 vCPUs (AMD EPYC).", "r²SCAN single point with band energies (12 atoms, 32 k-points, bands at 74 k-points): 10 s on 16 vCPUs (AMD EPYC).", "r²SCAN single point with band energies, 2 runs (12 atoms, 32 k-points): 12 s (bands at 15 k-points) and 13 s (bands at 30 k-points) on 4 vCPUs (AMD EPYC).", "r²SCAN+SOC single point with band energies, 3 runs (12 atoms, 32 k-points): from 16 s (bands at 44 k-points) to 58 s (bands at 167 k-points) on 16 vCPUs (AMD EPYC), summing to 94 s.", "r²SCAN+SOC single point with band energies, 3 runs (12 atoms, 32 k-points): from 44 s (bands at 198 k-points) to 57 s (bands at 199 k-points) on 16 vCPUs (Intel Xeon), summing to 2.5 min.", "BoltzTraP2, band interpolation and Boltzmann transport, 3 runs (12 atoms, 9 bands): from 9 s to 15 s (both of those: 807 irreducible k-points) on 4 vCPUs (AMD EPYC), summing to 34 s.", "BoltzTraP2, band interpolation and search for valleys (12 atoms, 9 bands, 217 irreducible k-points): 3 s on 4 vCPUs (AMD EPYC).", "Together these used 75 vCPU-minutes."]}}